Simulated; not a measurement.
{"material": "amorphous Zr₇₃Hf₂₇ oxynitride with 49% N", "nominal_atomic_percent": {"Hf": 10.36, "N": 30.2, "O": 31.43, "Zr": 28.01}, "how_its_cells_were_made": "The learned potential PET-MAD-S 1.6 cooled 6 melts of about 100 atoms (starting temperature 4300 to 4500 K) at 94 to 300 K/ps, with its pressure corrected to DFT's, to 45% of their starting temperature, and then to 300 K in a few ps. VASP, in r²SCAN+rVV10 without spin, then relaxed each glass's atoms and volume at 0 K. Springs kept the hot anions from pairing. So fast a quench leaves more disorder than a real glass has, and the composition may really crystallise or unmix.", "cells": 6, "density": {"method": "The volume that VASP's r²SCAN+rVV10 gave after the learned potential's quench.", "known_error": "It was 4% from the measured density (root mean square) in 45 oxide glasses and dense films.", "g_per_cm3": 6.73}, "thermal_conductivity": {"method": "Calculated by the harmonic theory of Allen and Feldman, in r²SCAN+rVV10 without spin, by our plane-wave PAW DFT code. That relaxed each cell's atoms again at its volume, to 0.003 eV/Å, and found its force constants by perturbation theory, at 500 eV and Γ. They were interpolated to 4×4×4 wavevectors, with the long-ranged forces of the Born charges. A mode's diffusivity sums its couplings to the others by the heat flux, and we gave that sum's delta function a Gaussian's standard deviation of 1.1 to 1.2 meV, which is four spacings of the lower half of the modes. The modes have Bose–Einstein statistics, and the structure is frozen at every temperature. Anharmonicity, the long free paths of sound waves, any electrons' heat and a film's interfaces are left out.", "known_error": "It usually reads low, and it failed its check on films. For about 55 bulk oxide glasses at room temperature, it gave a median 0.8 of the measured value, and 0.65 to 1.1 for eight in ten. About a quarter of those were measured as diffusivities, which we multiplied by our own heat capacities. For 19 oxide and nitride films the median was 0.8 too, but that range was 0.5 to 1.6, and it predicted the changes between one laboratory's films no better than assuming none. In–Zn and In–Ga–Zn oxides read 0.45 to 0.75, and no oxide of Hf or Zr could be checked. Other temperatures are nearly unchecked, and the cold values can be much lower still, as Si₃N₄'s was at 100 K.", "numerical_tests": "In tests on three to fourteen oxide cells each, other k-points, a higher cutoff or HSE06 moved the value at 300 K by under 2%. Twice the atoms moved Al₂O₃'s by 2%, and SiO₂'s by −1 ± 8%. VASP's force constants, with our own sum, agreed within 3% in two cells.", "cautions": ["Some of these results are doubtful; see the notes after them."], "at_300_k_w_per_m_k": 0.911, "its_standard_error_over_the_cells": 0.02, "by_cell_at_300_k_w_per_m_k": {"1": 0.9, "2": 0.949, "3": 0.922, "4": 0.848, "5": 0.955, "6": 0.894}, "thermal_diffusivity_at_300_k_mm2_per_s": 0.382, "by_temperature_w_per_m_k": {"100 K": 0.451, "150 K": 0.628, "200 K": 0.756, "250 K": 0.847, "300 K": 0.911, "400 K": 0.991, "500 K": 1.03, "600 K": 1.06}, "notes_on_the_results": {"cautions": ["In cells 3 and 5, the Bragg reflections are near or over our limit for a glass, so there may be some crystalline order.", "In cell 1, some interpolated modes away from Γ are imaginary, and are left out."]}}, "minimum_thermal_conductivity": {"method": "Cahill and Pohl's formula, for comparison, with the speeds of sound from Voigt's averages of VASP's r²SCAN+rVV10 elastic constants. For those a learned potential proposed how the ions follow a strain.", "known_error": "For about 75 oxides and nitrides, the value at 300 K was a median 1.0 times the measured one, and 0.7 to 1.6 for eight in ten. Such cells' Young's moduli average about a fifth under the measured ones, so the speeds are probably a tenth low.", "longitudinal_and_transverse_speeds_km_per_s": [5.62, 2.85], "at_300_k_w_per_m_k": 0.99, "at_high_temperature_w_per_m_k": 1.1}, "thermodynamics": {"method": "Our harmonic sums over the same r²SCAN+rVV10 modes of our DFT code, at constant volume.", "known_error": "They weren't checked against measurements. They leave out anharmonicity, expansion, the glass transition and the configurational entropy.", "heat_capacity_j_per_g_k": {"100 K": 0.143, "150 K": 0.219, "200 K": 0.278, "250 K": 0.322, "300 K": 0.354, "400 K": 0.395, "500 K": 0.418, "600 K": 0.432}, "vibrational_entropy_at_300_k_j_per_k_and_mole_of_atoms": 19.6, "zero_point_energy_mev_per_atom": 68.1}, "vibrations": {"method": "Our sums over the same harmonic r²SCAN+rVV10 modes and Allen–Feldman diffusivities of our DFT code, with the cells pooled. A participation ratio is 1 where all atoms share a mode's energy equally.", "known_error": "They weren't checked against measurements. In four cells of various glasses, VASP's wavenumbers agreed within about 5 cm⁻¹ (root mean square). So small a cell describes the lowest band poorly, and overstates a localised mode's participation ratio.", "columns": ["per cent of the modes", "their mean diffusivity in mm²/s", "per cent of the conductivity at 300 K", "their mean participation ratio at Γ", "per cent of the infrared intensity at Γ, by the Born charges of every cell"], "by_wavenumber_per_cm": {"0 to 50": [1.4, 1.115, 5.4, 0.16, 0.2], "50 to 100": [6.6, 0.576, 13.1, 0.24, 1.0], "100 to 150": [9.8, 0.454, 14.9, 0.28, 1.7], "150 to 200": [9.3, 0.435, 13.2, 0.33, 3.2], "200 to 250": [8.5, 0.385, 10.3, 0.37, 5.0], "250 to 300": [8.0, 0.328, 7.9, 0.37, 9.6], "300 to 350": [7.2, 0.28, 5.7, 0.38, 14.6], "350 to 400": [7.2, 0.321, 6.2, 0.33, 14.5], "400 to 450": [7.1, 0.342, 6.0, 0.33, 13.6], "450 to 500": [7.1, 0.318, 5.1, 0.32, 13.1], "500 to 550": [6.7, 0.288, 4.1, 0.3, 8.4], "550 to 600": [5.7, 0.274, 3.0, 0.29, 6.5], "600 to 650": [3.4, 0.241, 1.4, 0.25, 2.9], "650 to 700": [3.8, 0.279, 1.6, 0.27, 1.7], "700 to 750": [3.7, 0.29, 1.5, 0.22, 1.7], "750 to 800": [2.7, 0.167, 0.6, 0.14, 1.0], "800 to 850": [1.3, 0.058, 0.1, 0.05, 0.8], "850 to 900": [0.4, 0.044, 0.0, 0.03, 0.4], "900 to 950": [0.1, 0.021, 0.0, 0.01, 0.1]}}, "dielectric_response": {"method": "Perturbation theory in r²SCAN+rVV10 by our DFT code, on a shifted 2×2×2 mesh, with the ions' part from the harmonic modes at Γ. One soft mode can dominate that part in a cell, so these are medians over every cell.", "known_error": "These weren't themselves checked against measurements. In 356 oxide cells both constants were a median 2% above those of a method in VASP, whose static constant erred by about 25% against measured oxides. That one was 1.6 to 1.8 times too high for five of nine films with much La or Zr, and only 0.4 to 0.6 of the four highest measured constants, those of Nb₂O₅, SrTa₂O₆, LaLuO₃ and a bismuth borate.", "electronic_dielectric_constant": 6.31, "static_dielectric_constant": 33.4, "mean_born_charges_e": {"Hf": 4.83, "N": -3.44, "O": -2.8, "Zr": 5.04}}, "notes_on_the_results": {"remarks": ["3 of the 6 melts showed Bragg peaks at first, and ended amorphous only when cooled again, faster."]}, "run_times": ["r²SCAN+rVV10 relaxation, perturbation theory with a field and Allen–Feldman sums in our DFT code, 6 runs (99 to 102 atoms): 591 to 867 s each on 16 vCPUs (AMD EPYC)."]}